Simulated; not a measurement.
{"formula": "Yb2Te4O11", "space_group": "C2/c", "property": "refractive index and optical absorption", "method": {"name": "r²SCAN by independent particles, moved to HSE06's gap, without excitons, local fields, phonons or spin–orbit coupling", "program": "dft", "known_error": "We have no test on compounds of ytterbium, and in our tests on 54 other crystals with direct gaps over 1.2 eV, it missed the refractive index measured below the gap by 3% on average."}, "notes": ["Spin–orbit coupling, which is left out, splits a partly filled f shell, and may change the gap and this spectrum markedly.", "The onsets share the error of HSE06's gap. We have no test on such magnets, and in our tests on 44 magnetic insulators of 3d metals HSE06 missed the measured gap by 0.7 eV on average.", "The remaining notes are on the crystal's structure and ground state.", "r²SCAN binds trivalent Yb too weakly, by about 0.6 eV for each Yb atom beyond its usual error, and divalent YbCl₂ by 0.4, in our tests against measurement. It also puts Yb's filled 4f levels too high, which narrows the gap of a compound of divalent Yb or closes it.", "Beside the open 4f shell of trivalent Ce, Eu or Yb, the gap in r²SCAN usually opens at the 4f levels, and was 4 to 8 times too narrow in our tests on five oxides.", "r²SCAN can choose the wrong magnetic order, or give one to a crystal that really has none."], "caution": "Some of these results are doubtful; see the notes after them.", "structure": {"cell": {"a": 12.311, "b": 5.088, "c": 16.045, "beta": 105.78}, "sites": [["Yb", "8f", 0.1193, 0.2483, 0.0364], ["Te", "8f", 0.1213, 0.2191, 0.6977], ["Te", "8f", 0.1285, 0.2202, 0.3753], ["O", "4e", 0, 0.6491, 0.25], ["O", "8f", 0.0226, 0.0781, 0.5944], ["O", "8f", 0.0695, 0.3958, 0.4556], ["O", "8f", 0.1478, 0.4434, 0.1661], ["O", "8f", 0.2086, 0.0447, 0.9485], ["O", "8f", 0.2455, 0.0614, 0.6255]], "relaxed_in": "r²SCAN", "starting_structure": "a measured one from the Crystallography Open Database"}, "values": {"refractive_index_at_long_wavelengths": 1.96, "electronic_permittivity": 3.85, "refractive_index_at_589_nm": 2.0, "refractive_index_at_589_nm_by_polarisation": {"at 44° from c": 1.9, "along b": 2.01, "at 28° from a": 2.08}, "birefringence_at_long_wavelengths": 0.171, "birefringence_at_589_nm": 0.178, "abbe_number": 37, "onset_of_direct_absorption_at_1_per_μm_eV": 3.89, "onset_above_band_gap_eV": 0.02, "onset_of_direct_absorption_at_10_per_μm_eV": 3.99, "direct_absorption_at_589_nm_per_μm": 0, "efficiency_of_an_ideal_solar_cell_0.5_μm_thick_by_direct_absorption_percent": 0.1}, "ground_state": {"method": "r²SCAN", "program": "dft", "energy_above_hull_meV_per_atom": 0, "magnetic_order": "ferromagnetic", "kind_of_order_is_decided_in_this_method": false}, "notes_on_the_results": {"notes": ["The shift to HSE06's gap, of 3.28 eV, is probably set by d or f levels. It would then be false for the other transitions, and this spectrum far from the real one.", "Every transition is moved up by 3.28 eV, which makes the least direct gap 3.89 eV, as in HSE06. That is also its band gap, to within 0.02 eV.", "The transition across r²SCAN's least direct gap, at Γ, is weak: its Kane energy 2|p|²/m is 0.03 eV, as a mean over polarisations. That is summed over the 3 transitions within about 0.03 eV of the lowest. No transition at that point up to 3.0 eV higher has a mean Kane energy of 1 eV. But absorption is strong just above that gap, so the transition across the least direct gap doesn't describe the edge.", "The polarisations' onsets lie close together: their spread, from where one reaches 1 per μm to where all do, is 0.05 eV.", "Up to 11 eV, the mean ε₂, smoothed by 0.1 eV, has peaks of 1.2 at 4.1 eV and 5.5 at 10.1 eV.", "The shift exceeds the gap that it corrects, so the strength of the absorption near the edge is uncertain. Where that absorption is strong, the index is uncertain too, even at long wavelengths. In a magnet one shift for all transitions is crude, and those within an ion's own shell, which colour many such crystals, are missing. Local fields, which are strong in a molecule or a molecular ion, would lower the index most along its bonds, and can halve the birefringence. If p, d or f levels of Te form a band edge, spin–orbit coupling mixes them, which can brighten a weak or forbidden transition, though not one that parity forbids. r²SCAN misplaces the f levels of Yb, so the transitions from or to them are unreliable.", "The remaining notes are on the crystal's structure and ground state.", "The magnetic order is undecided, since the lowest states are too close to rank with confidence.", "The ground state's band edges weren't searched for again with spin–orbit coupling, so its gap with that may be too wide."]}, "run_times": {"this_property": ["HSE06 single point with band energies (34 atoms, 15 k-points, bands at 7 k-points, spin-polarised): 24 min on 32 vCPUs (Intel Xeon).", "r²SCAN single point with independent-particle optics, with its SCF unconverged, 4 runs (34 atoms, 108 k-points, spin-polarised): from 8.2 min (1 k-point for the optics, 64 empty bands) to 16 min (123 empty bands) on 16 vCPUs (AMD EPYC), summing to 48 min.", "r²SCAN single point with independent-particle optics, 2 runs (34 atoms, 108 k-points, spin-polarised): 12 min (1 k-point for the optics, 64 empty bands) and 19 min (123 empty bands, k·p interpolation between the k-points) on 32 vCPUs (AMD EPYC).", "Together these used 42 vCPU-hours."]}}